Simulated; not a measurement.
{"formula": "MnRhPt2", "space_group": "P4/mmm", "property": "altermagnetism and spin splitting", "method": {"name": "r²SCAN", "program": "dft", "known_error": "Its classing of a given order agreed with a second analysis for all 137 antiferromagnets in our tests, so it is as sure as the calculated order and structure."}, "notes": ["These values belong to the calculated collinear order, which may well not be the real one, and another order would have others.", "The values leave out spin–orbit coupling.", "The remaining notes are on the crystal's structure and ground state.", "r²SCAN can give a metal moments that are too large, or that the real one lacks, and can choose the wrong order."], "values": {"is_altermagnet": false, "largest_spin_moment_within_a_sphere_μB": 4.0}, "structure": {"cell": {"a": 3.858, "c": 3.909}, "sites": [["Mn", "1a", 0, 0, 0], ["Rh", "1c", 0.5, 0.5, 0], ["Pt", "2e", 0, 0.5, 0.5]], "relaxed_in": "r²SCAN", "starting_structure": "a calculated one from the Open Quantum Materials Database"}, "ground_state": {"method": "r²SCAN", "program": "dft", "energy_above_hull_meV_per_atom": 10, "magnetic_order": "antiferromagnetic"}, "notes_on_the_results": {"notes": ["In the calculated order, spins are parallel out to 3.86 Å, and opposed in all of the Mn–Mn pairs at 3.91 Å and in none at 5.46 Å. The real crystal's pattern can be another.", "It isn't an altermagnet, since a translation takes one spin's atoms to the other's, which makes the two spins' bands the same at every k-point. None of the orders that were searched is one."]}}